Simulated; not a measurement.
{"formula": "CaBi2RuO6", "space_group": "C2", "property": "relaxed structure and formation energy", "method": {"name": "r²SCAN", "program": "dft", "known_error": "On oxides and halides in our tests, it missed measured formation enthalpies by 0.07 eV per atom and volumes by 1% on average. Its competing phases and elements may have used any of our builds. Put on one zero, their energies agreed within 0.13 meV per atom in nine of ten, but about one magnetic run in fifty ended in another state."}, "notes": ["A learned potential took the relaxation's first steps, and DFT finished it. No distortion of lower symmetry was looked for, except any that an order of spins or orbitals brings, so the crystal may be unstable against one.", "The values with spin–orbit coupling rest on a further run, with no atom moved and the spins started along c. All the others leave it out. In our tests on four compounds of Pb, formation energies lay 0.12 eV per atom below measured enthalpies on average without the coupling, and 0.03 below with it.", "The hull is built from a list of measured and predicted phases of these elements, in the same method. Most of those were relaxed by a learned potential and then loosely by DFT, which in a few left the potential's cell as it was.", "In our tests the cohesive energies of 22 transition metals missed by 0.4 eV per atom on average, and a compound carries its elements' errors in proportion.", "Without spin–orbit coupling, which lowers free atoms of Tl, Pb, Bi and Po, the cohesive energy is too high.", "A label such as O1 counts that element's sites, in the structure's order.", "The formation energy is relative to fcc Ca, rhombohedral Bi, hcp Ru and O₂ molecules.", "Our list of phases has no other structure of this formula, so none was compared.", "Its gap is called direct or indirect in the zone of the magnetic cell, which is twice as large as the crystal's primitive cell and folds its bands.", "The magnetic orders were compared without spin–orbit coupling, which is strong on Ru, and can change which is lowest.", "r²SCAN can choose the wrong magnetic order, or give one to a crystal that really has none."], "caution": "Some of these results are doubtful; see the notes after them.", "structure": {"cell": {"a": 9.793, "b": 5.651, "c": 6.013, "beta": 122.76}, "sites": [["Ca", "2a", 0, 0, 0], ["Bi", "4c", 0.2404, 0.0406, 0.6971], ["Ru", "2b", 0, 0.4852, 0.5], ["O", "4c", 0.0726, 0.7205, 0.3312], ["O", "4c", 0.082, 0.2517, 0.3394], ["O", "4c", 0.2183, 0.4445, 0.8124]], "relaxed_in": "r²SCAN", "before_relaxation": {"source": "a calculated one from the Alexandria database", "space_group": "R3", "cell": {"a": 5.818, "c": 14.841}, "sites": [["Ca", "3a", 0, 0, 0], ["Bi", "3a", 0, 0, 0.2171], ["Bi", "3a", 0, 0, 0.7237], ["Ru", "3a", 0, 0, 0.5136], ["O", "9b", 0.0005, 0.6003, 0.7773], ["O", "9b", 0.0334, 0.2817, 0.6008]]}}, "values": {"formation_energy_eV_per_atom": -1.609, "energy_above_hull_meV_per_atom": 70, "cohesive_energy_eV_per_atom": 4.61, "band_gap_eV": 0.81, "gap_is_direct": false, "least_direct_gap_eV": 0.94, "density_g_per_cm3": 7.78, "volume_Å3_per_atom": 13.99, "magnetic_order": "antiferromagnetic", "kind_of_order_is_decided_in_this_method": true, "net_moment_μB_per_formula_unit": 0.0, "formation_energy_with_spin_orbit_eV_per_atom": -1.529, "band_gap_with_spin_orbit_eV": 0.75, "dimensions_of_bonding": 3, "is_polar": true, "nearest_neighbours_Å": {"Ru–O": 1.95, "Bi–O": 2.18, "Ca–O": 2.25}, "neighbours": {"Ca": "6 O (2 at 2.25, 2 at 2.33 and 2 at 2.37 Å) [CaO₆ octahedron, angles 76 to 106°]", "Bi": "6 O at 2.18 to 2.80 Å [2 more O at 3.27 to 3.34 Å]", "Ru": "6 O (2 at 1.95, 2 at 2.02 and 2 at 2.04 Å) [RuO₆ octahedron, angles 81 to 99°]", "O1": "1 Ru at 2.02 Å, 2 Bi at 2.18 and 2.63 Å and 1 Ca at 2.33 Å", "O2": "1 Ru at 2.04 Å, 2 Bi at 2.20 and 2.48 Å and 1 Ca at 2.25 Å", "O3": "1 Ru at 1.95 Å, 1 Ca at 2.37 Å and 2 Bi at 2.43 and 2.80 Å"}, "shortest_distances_of_other_pairs_Å": {"Bi–Ru": 3.2, "Ca–Bi": 3.39, "Bi–Bi": 3.76}, "lowest_mixture_of_other_formulas": [{"formula": "CaBi2O4", "space_group": "C2/c", "share_of_atoms": 0.479, "formation_energy_eV_per_atom": -1.875, "structure_is_from": "the Materials Project"}, {"formula": "CaBi3Ru4O14", "space_group": "C2", "share_of_atoms": 0.463, "formation_energy_eV_per_atom": -1.451, "structure_is_by_analogy": true}, {"formula": "CaRuO3", "space_group": "Pnma", "share_of_atoms": 0.053, "formation_energy_eV_per_atom": -2.075, "structure_is_from": "the Materials Project"}, {"formula": "Ru", "share_of_atoms": 0.005}], "energy_above_that_mixture_meV_per_atom": 70}, "notes_on_the_results": {"notes": ["The crystal's relaxation began in space group R3 with 10 atoms in the primitive cell, and didn't keep that symmetry.", "Through its 6 O, Ca shares edges with 4 Bi, and corners with 4 Bi and 6 Ru. Through its 6 O, Bi shares edges with 2 Ca, 2 Bi and 2 Ru, and corners with 2 Ca, 2 Bi (Bi–O–Bi 120°) and 2 Ru. Through its 6 O, Ru shares edges with 4 Bi, and corners with 6 Ca and 4 Bi.", "Without a U, the gap in r²SCAN of a compound with moments on an open d shell can be several times too narrow."]}, "run_times": {"relaxation_and_ground_state": ["The learned potential PET-MAD, first guess at the structure, which DFT may not use (10 atoms): 13 s on 4 vCPUs (Intel Xeon).", "r²SCAN single point, 12 runs: from 8 s (10 atoms, 5×5×5 k-mesh, light settings) to 57 s (10 atoms, 98 k-points, spin-polarised, light settings) on 4 vCPUs, summing to 4.1 min.", "r²SCAN single point, 13 runs (spin-polarised): from 13 s (20 atoms, 64 k-points, light settings) to 99 s (40 atoms, 128 k-points) on 16 vCPUs (AMD EPYC), summing to 8.1 min.", "r²SCAN relaxation, 13 runs (spin-polarised): from 16 s (10 atoms, 5×5×5 k-mesh, 2 steps) to 6.3 min (40 atoms, 40 k-points, 22 steps) on 16 vCPUs (AMD EPYC), summing to 23 min.", "r²SCAN single point with band energies, 3 runs (20 atoms, spin-polarised): from 18 s (60 k-points, bands at 14 k-points) to 2.5 min (168 k-points, bands at 276 k-points) on 16 vCPUs (AMD EPYC), summing to 4.0 min.", "r²SCAN+SOC single point with band energies (20 atoms, 60 k-points, bands at 14 k-points): 44 s on 16 vCPUs (AMD EPYC).", "Together these used 9.7 vCPU-hours."]}}